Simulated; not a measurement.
{"formula": "CrFe2Ni9", "space_group": "P4/mmm", "property": "plasma frequency and Fermi velocity", "method": {"name": "r²SCAN", "program": "The DFT code and BoltzTraP2 26.3.1", "known_error": "In our tests on 28 metals, its plasma frequencies missed the measured ones by 13% in the median and were mostly too high, most of all in the magnets Fe and FeSn, at 1.7 and 2.6 times the measured."}, "notes": ["BoltzTraP2 interpolated the bands from 6561 irreducible k-points. The sums over the Fermi surface are at 300 K, without spin–orbit coupling. The plasma frequency is Drude's, unscreened. All electrons are taken to have one mean free path λ, which isn't calculated. Correlations that make electrons heavier are left out.", "These are the figures of the magnetic order that is given, and can change much with that order.", "The remaining notes are on the crystal's structure and ground state.", "r²SCAN puts the magnetic metals Cr, Fe and Co too low in energy beside many of their compounds, so one that has been made can seem unstable, most of all where that element is among its competing phases.", "r²SCAN can give a metal moments that are too large, or that the real one lacks, and can choose the wrong order."], "values": {"plasma_frequency_eV": 4.0, "rms_fermi_velocity_1e5_m_per_s": 2.85, "resistivity_times_mean_free_path_1e-16_ohm_m2": 10.9, "lowest_plasma_frequency_eV": 3.71, "highest_plasma_frequency_eV": 4.14, "resistivity_times_mean_free_path_along_best_axis_1e-16_ohm_m2": 10.2, "resistivity_times_mean_free_path_along_worst_axis_1e-16_ohm_m2": 12.7, "spin_polarisation_of_current_percent": 30}, "structure": {"cell": {"a": 3.527, "c": 10.562}, "sites": [["Cr", "1a", 0, 0, 0], ["Fe", "2g", 0, 0, 0.3336], ["Ni", "1c", 0.5, 0.5, 0], ["Ni", "2e", 0, 0.5, 0.5], ["Ni", "2h", 0.5, 0.5, 0.3352], ["Ni", "4i", 0, 0.5, 0.1708]], "relaxed_in": "r²SCAN", "starting_structure": "a calculated one from the Alexandria database"}, "ground_state": {"method": "r²SCAN", "program": "dft", "energy_above_hull_meV_per_atom": 11, "magnetic_order": "ferromagnetic"}, "notes_on_the_results": {"notes": ["The plasma frequency is 4.14 eV in the ab plane and 3.71 along c, with a root mean square of 4.00.", "The resistivity times λ is 10.2 × 10⁻¹⁶ Ω m² in the ab plane and 12.7 along c, with a harmonic mean of 10.9.", "The mean plasma frequency is 3.22 eV for the majority spin and 2.37 eV for the minority spin, which add in squares. In these sums the two spins have 0.49 and 0.34 states per eV and atom, with root-mean-square velocities of 2.98 and 2.65 × 10⁵ m/s. With one relaxation time, the current's spin polarisation is 30%, in favour of the majority spin."]}, "run_times": {"this_property": ["r²SCAN single point with band energies, 47 runs (12 atoms, 726 k-points, spin-polarised): from 20 s (bands at 72 k-points) to 51 s (bands at 308 k-points) on 16 vCPUs (AMD EPYC), summing to 25 min.", "BoltzTraP2, band interpolation and Boltzmann transport, 5 runs (12 atoms, 24 bands): from 14 s (72 irreducible k-points) to 65 s (2,464 irreducible k-points) on 4 vCPUs (AMD EPYC), summing to 2.5 min.", "BoltzTraP2, band interpolation and Boltzmann transport (12 atoms, 24 bands, 6,561 irreducible k-points): 3.6 min on 32 vCPUs (Intel Xeon).", "Together these used 8.7 vCPU-hours."]}}